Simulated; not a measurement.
{"formula": "Na2CoGeO4", "space_group": "Pc", "property": "surface energy and band edges", "of": {"face": "(0 1 0)", "termination": "O, with NaCo at 0.14 Å, O at 0.27 Å and O at 0.77 Å beneath it as cut"}, "method": {"name": "r²SCAN+U (U = 2.3 eV on Co) on a slab, with HSE06 for the band edges that are marked so", "program": "dft", "known_error": "Magnets with a gap are untested, and on ten faces of other crystals ionisation energies were on average 0.8 eV too low in r²SCAN and 0.4 eV off in HSE06, and up to 1.7 and 1.1 too low. No slab in those tests had a U."}, "notes": ["The slab was started in the crystal's magnetic order, and no other was tried at the face.", "The moments are sizes, for each element's outermost atoms, however deep those lie. Each is within a sphere whose radius is about 0.4 of its atom's shortest bond, so a change in that bond at the face changes the value by that alone.", "The cut breaks 5.3 Co–O (1.99 Å) and 5.3 Na–O (2.27 Å) bonds per nm², for the two new faces together.", "The slab is bare and stoichiometric. A learned potential (PET-OMat) chose its cut and starting positions, from which r²SCAN+U relaxed it, with its middle held. A reconstruction may have been missed.", "The remaining notes are on the crystal's structure and ground state.", "In our tests on oxides, the gap in r²SCAN with a U missed measured ones by 0.5 eV on average, and was about as often too wide as too narrow.", "r²SCAN+U can choose the wrong magnetic order, or give one to a crystal that really has none."], "caution": "Some of these results are doubtful; see the notes after them.", "values": {"surface_energy_J_per_m2": 0.7, "ionisation_energy_eV": 4.93, "electron_affinity_eV": 2.6, "ionisation_energy_hse06_eV": 5.5, "electron_affinity_hse06_eV": 2.28, "gap_at_face_eV": 2.33, "tensile_surface_stress_averaged_over_directions_N_per_m": 0.0, "outer_atoms_move_out_from_slab_middle_A": {"O": -0.07}, "moment_within_spheres_of_topmost_atoms_μB": {"Co": 2.42}, "their_moment_within_spheres_in_the_crystal_μB": {"Co": 2.5}}, "structure": {"cell": {"a": 5.318, "b": 5.614, "c": 8.913, "beta": 126.6}, "sites": [["Na", "2a", 0, 0.1773, 0], ["Na", "2a", 0.2577, 0.3216, 0.7552], ["Co", "2a", 0.7618, 0.3154, 0.2482], ["Ge", "2a", 0.5208, 0.1834, 0.5024], ["O", "2a", 0.1774, 0.2947, 0.2971], ["O", "2a", 0.4613, 0.1194, 0.0269], ["O", "2a", 0.6357, 0.3431, 0.7049], ["O", "2a", 0.825, 0.2059, 0.4776]], "relaxed_in": "r²SCAN+U (U = 2.3 eV on Co)", "starting_structure": "a measured one from the Crystallography Open Database", "slab": {"atoms": 48, "thickness_A": 16.8, "surface_cell": {"a": 5.32, "b": 7.16, "gamma": 90.0}}}, "ground_state": {"method": "r²SCAN+U", "program": "dft", "energy_above_hull_meV_per_atom": 0, "magnetic_order": "ferromagnetic", "kind_of_order_is_decided_in_this_method": false}, "notes_on_the_results": {"notes": ["Those differ slightly, which adds to the error of any difference between the runs, and can by itself fail a check.", "In HSE06 the crystal and the slab may have their open shells in different states, so its band edges are less sure.", "In the slab's middle, the orbitals that have a U started from the crystal's own filling. Near its faces they went on from a thinner slab's, which had started from that too. The free atoms were slightly shaken. Some or all of the outer Co ions ended in another filling than the crystal's. The outer ions' other fillings weren't searched, and one may lie lower.", "The remaining notes are on the crystal's structure and ground state.", "The magnetic order is undecided, since the lowest states are too close to rank with confidence.", "The gap depends on the order: in r²SCAN+U and on the same k-points, another state, with opposed spins and no net moment, has a gap that is 0.16 eV wider."]}, "run_times": {"this_property": ["The learned potential PET-OMat, first guess at the structure, which DFT may not use (16 atoms): 8 s on 4 vCPUs (AMD EPYC).", "The learned potential PET-OMat, screening and relaxations of candidate slabs, 5 runs: from 12 s (at most 96 atoms) to 6.6 min (at most 96 atoms, 14 faces) on 16 vCPUs (AMD EPYC), summing to 18 min.", "r²SCAN+U relaxation in a fixed cell, 6 runs (spin-polarised): from 26 s (16 atoms, 60 k-points, 5 steps) to 9.6 min (160 atoms, 4 k-points, cell with vacuum, 8 steps) on 16 vCPUs (AMD EPYC), summing to 23 min.", "r²SCAN+U single point, 4 runs (16 atoms, spin-polarised): from 28 s (72 k-points) to 35 s (60 k-points) on 4 vCPUs (AMD EPYC), summing to 2.1 min.", "r²SCAN+U single point, 18 runs (spin-polarised): from 18 s (32 atoms, 36 k-points) to 30 min (96 atoms, 40 k-points, cell with vacuum) on 16 vCPUs (AMD EPYC), summing to 1.8 h.", "r²SCAN+U single point, 2 runs (176 atoms, spin-polarised, cell with vacuum): 16 min (4 k-points) and 1.9 h (33 k-points) on 32 vCPUs.", "r²SCAN+U single point with band energies, 2 runs (spin-polarised, cell with vacuum): 2.1 min (48 atoms, 12 k-points, bands at 29 k-points) and 11 min (160 atoms, 6 k-points, bands at 14 k-points) on 16 vCPUs (AMD EPYC).", "r²SCAN+U single point with band energies (16 atoms, 36 k-points, bands at 1 k-point, spin-polarised): 25 s on 4 vCPUs (AMD EPYC).", "HSE06 single point with band energies (16 atoms, 36 k-points, bands at 2 k-points, spin-polarised): 53 s on 16 vCPUs (AMD EPYC).", "HSE06 single point (32 atoms, 6 k-points, spin-polarised, cell with vacuum): 78 min on 16 vCPUs (AMD EPYC).", "HSE06 single point, out of memory (96 atoms, 4 k-points, spin-polarised, cell with vacuum): 83 s on 32 vCPUs (AMD EPYC).", "r²SCAN+U single point, with its SCF unconverged (96 atoms, 6 k-points, spin-polarised, cell with vacuum): 31 min on 16 vCPUs (AMD EPYC).", "r²SCAN+U single point (96 atoms, 6 k-points, spin-polarised, cell with vacuum): 75 min on 32 vCPUs (AMD EPYC).", "Together these used 181 vCPU-hours.", "These runs were for 6 cuts of its faces together."]}}